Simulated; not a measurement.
{"formula": "K2Y2HfSe6", "space_group": "C2/m", "property": "spin–orbit splittings at the band edges", "method": {"name": "r²SCAN with spin–orbit coupling", "program": "dft", "known_error": "In our tests on 11 semiconductors with no atom heavier than tellurium, r²SCAN's split-off energies were typically 5% under the measured ones (in Carrier and Wei, arXiv:cond-mat/0403409), while its gaps are usually too narrow, and its spin splittings have had only one test against measurement (Sakano et al., arXiv:1205.3005)."}, "notes": ["The bands, and so the gap, were made self-consistent with spin–orbit coupling, with no atom moved.", "The crystal has an inversion, which with time reversal keeps every level twofold, so no band's spins are split.", "Coordinates of k are in the reciprocal axes of the conventional cell.", "The remaining notes are on the crystal's structure and ground state.", "The gap in r²SCAN+rVV10 is typically 20 to 30% too narrow, by our tests.", "With spin–orbit coupling a gap in r²SCAN+rVV10 is usually too narrow, so it needn't be nearer the real one than the gap without."], "caution": "Some of these results are doubtful; see the notes after them.", "values": {"r²SCAN_gap_without_the_coupling_eV": 1.93, "r²SCAN_gap_with_the_coupling_eV": 1.79, "valence_top_at": "Γ", "conduction_bottom_at": "zone-boundary point k = (0, 1, 0)", "valence_spin_splitting_meV": 0, "valence_spin_splitting_coefficient_α_eV_Å": 0, "conduction_spin_splitting_meV": 0, "conduction_spin_splitting_coefficient_α_eV_Å": 0}, "structure": {"cell": {"a": 7.016, "b": 12.061, "c": 8.052, "beta": 107.45}, "sites": [["K", "4g", 0, 0.1714, 0], ["Y", "4h", 0, 0.3331, 0.5], ["Hf", "2c", 0, 0, 0.5], ["Se", "4i", 0.2459, 0, 0.299], ["Se", "8j", 0.2287, 0.1573, 0.7026]], "relaxed_in": "r²SCAN+rVV10", "starting_structure": "a calculated one from the Alexandria database"}, "ground_state": {"method": "r²SCAN+rVV10", "program": "dft", "energy_above_hull_meV_per_atom": 14, "magnetic_order": "none"}, "notes_on_the_results": {"notes": ["Without the coupling, the valence edge at Γ has three levels within 530 meV. With it, the second pair of levels there lies 222 meV lower than the first, and the third 762 meV lower. The closest fit to one threefold level has a split-off energy of 441 meV. That doesn't count as a value, since levels so far apart may be unrelated, and fit by chance.", "Without the coupling, the conduction edge isn't a threefold level that lies clear of the other bands, so it gets no split-off energy."]}, "run_times": {"this_property": ["r²SCAN single point, 2 runs (11 atoms): 6 s (30 k-points) and 18 s (108 k-points) on 4 vCPUs (AMD EPYC).", "r²SCAN single point with band energies (11 atoms, 30 k-points, bands at 77 k-points): 16 s on 16 vCPUs (AMD EPYC).", "r²SCAN single point with band energies (11 atoms, 30 k-points, bands at 10 k-points): 11 s on 4 vCPUs (AMD EPYC).", "r²SCAN+SOC single point with band energies (11 atoms, 30 k-points, with a search for the band edges over many further k-points): 20 s on 16 vCPUs (AMD EPYC).", "Together these used 12 vCPU-minutes."]}}